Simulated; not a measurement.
{"formula": "SrNi4Si6", "space_group": "I-42m", "property": "relaxed structure and formation energy", "method": {"name": "r²SCAN", "program": "dft", "known_error": "On alloys and other crystals with few anions or none in our tests, it missed measured formation enthalpies by 0.05 eV per atom and volumes by 1.5% on average. Its competing phases and elements may have used any of our builds. Put on one zero, their energies agreed within 0.13 meV per atom in nine of ten, but about one magnetic run in fifty ended in another state."}, "notes": ["The hull is built from a list of measured and predicted phases of these elements, in the same method. Most of those were relaxed by a learned potential and then loosely by DFT, which in a few left the potential's cell as it was.", "In our tests the cohesive energies of 22 transition metals missed by 0.4 eV per atom on average, and a compound carries its elements' errors in proportion.", "The states at the Fermi level are averaged over about 0.1 eV.", "A label such as Si1 counts that element's sites, in the structure's order.", "The formation energy is relative to fcc Sr (ferromagnetic in r²SCAN, unlike the real metal; the moments lower that metal by about 8 meV per Sr atom), ferromagnetic fcc Ni and diamond Si.", "Our list of phases has no other structure of this formula, so none was compared."], "structure": {"cell": {"a": 6.16, "c": 8.408}, "sites": [["Sr", "2a", 0, 0, 0], ["Ni", "8i", 0.1589, 0.1589, 0.396], ["Si", "4c", 0, 0.5, 0], ["Si", "8i", 0.1986, 0.1986, 0.6779]], "relaxed_in": "r²SCAN", "before_relaxation": {"source": "a guess, made by putting other elements into a known structure and scaling its cell", "space_group": "I-42m", "cell": {"a": 6.14, "c": 8.578}, "sites": [["Sr", "2a", 0, 0, 0], ["Ni", "8i", 0.1696, 0.1696, 0.426], ["Si", "4c", 0, 0.5, 0], ["Si", "8i", 0.1787, 0.1787, 0.7081]]}}, "values": {"formation_energy_eV_per_atom": -0.304, "energy_above_hull_meV_per_atom": 173, "cohesive_energy_eV_per_atom": 4.71, "band_gap_eV": 0.0, "states_at_fermi_level_per_eV_per_atom": 0.34, "unenhanced_sommerfeld_coefficient_mJ_per_K2_per_mol_of_atoms": 0.81, "density_g_per_cm3": 5.11, "volume_Å3_per_atom": 14.5, "magnetic_order": "none", "dimensions_of_bonding": 3, "is_polar": false, "nearest_neighbours_Å": {"Ni–Si": 2.21, "Sr–Si": 3.02}, "neighbours": {"Sr": "12 Si (4 at 3.02, 4 at 3.08 and 4 at 3.21 Å) and 4 Ni at 3.10 Å", "Ni": "6 Si at 2.21 to 2.48 Å, 3 Ni (2 at 2.62 and 1 at 2.77 Å) and 1 Sr at 3.10 Å", "Si1": "4 Ni at 2.48 Å, 4 Si at 2.68 Å and 2 Sr at 3.08 Å", "Si2": "4 Ni (1 at 2.21, 2 at 2.30 and 1 at 2.40 Å), 2 Si at 2.68 Å and 2 Sr at 3.02 and 3.21 Å"}, "lowest_mixture_of_other_formulas": [{"formula": "NiSi", "space_group": "Pnma", "share_of_atoms": 0.364, "formation_energy_eV_per_atom": -0.475, "structure_is_from": "the Materials Project"}, {"formula": "SrNiSi2", "space_group": "R-3m", "share_of_atoms": 0.364, "formation_energy_eV_per_atom": -0.574, "structure_is_from": "Alexandria"}, {"formula": "NiSi2", "space_group": "Fm-3m", "share_of_atoms": 0.273, "formation_energy_eV_per_atom": -0.351, "structure_is_from": "the Materials Project"}], "energy_above_that_mixture_meV_per_atom": 173}, "notes_on_the_results": {"notes": ["DFT reaches this structure both by itself and after a learned potential has taken the relaxation's first steps. No distortion of lower symmetry was looked for, except any that an order of spins or orbitals brings, so the crystal may be unstable against one.", "No lower state came from starting with parallel spins."]}, "run_times": {"relaxation_and_ground_state": ["The learned potential PET-OMat, first guess at the structure, which DFT may not use (11 atoms): 11 s on 4 vCPUs (AMD EPYC).", "r²SCAN single point, 6 runs (11 atoms): from 6 s (192 k-points, light settings) to 13 s (8×8×8 k-mesh) on 4 vCPUs (AMD EPYC), summing to 60 s.", "r²SCAN relaxation, 2 runs (11 atoms, 6 steps): 19 s (5×5×5 k-mesh) and 21 s (6×6×6 k-mesh) on 4 vCPUs (AMD EPYC).", "r²SCAN single point with band energies (11 atoms, 7×7×7 k-mesh, bands at 145 k-points): 11 s on 16 vCPUs (AMD EPYC).", "Together these used 10 vCPU-minutes."]}}